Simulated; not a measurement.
{"formula": "Sc(OH)2Cl", "space_group": "P2_1/m", "property": "spin–orbit splittings at the band edges", "method": {"name": "r²SCAN with spin–orbit coupling", "program": "dft", "known_error": "In our tests on 11 semiconductors with no atom heavier than tellurium, r²SCAN's split-off energies were typically 5% under the measured ones (in Carrier and Wei, arXiv:cond-mat/0403409), while its gaps are usually too narrow, and its spin splittings have had only one test against measurement (Sakano et al., arXiv:1205.3005)."}, "notes": ["The bands, and so the gap, were made self-consistent with spin–orbit coupling, with no atom moved.", "The crystal has an inversion, which with time reversal keeps every level twofold, so no band's spins are split.", "The remaining notes are on the crystal's structure and ground state.", "The gap in r²SCAN+rVV10 is typically 20 to 30% too narrow, by our tests."], "values": {"r²SCAN_gap_without_the_coupling_eV": 3.9, "r²SCAN_gap_with_the_coupling_eV": 3.89, "valence_top_at": "Γ", "conduction_bottom_at": "Γ", "valence_spin_splitting_meV": 0, "valence_spin_splitting_coefficient_α_eV_Å": 0, "conduction_spin_splitting_meV": 0, "conduction_spin_splitting_coefficient_α_eV_Å": 0}, "structure": {"cell": {"a": 5.992, "b": 3.312, "c": 6.431, "beta": 103.22}, "sites": [["Sc", "2e", 0.2261, 0.25, 0.4034], ["O", "2e", 0.038, 0.25, 0.6566], ["O", "2e", 0.6078, 0.25, 0.4081], ["H", "2e", 0.1185, 0.25, 0.8059], ["H", "2e", 0.6307, 0.25, 0.2636], ["Cl", "2e", 0.721, 0.25, 0.9129]], "relaxed_in": "r²SCAN+rVV10", "starting_structure": "a calculated one from the Open Quantum Materials Database"}, "ground_state": {"method": "r²SCAN+rVV10", "program": "dft", "energy_above_hull_meV_per_atom": 3, "magnetic_order": "none"}, "notes_on_the_results": {"notes": ["Without the coupling, neither edge is a threefold level that lies clear of the other bands, so no split-off energy is given."]}, "run_times": {"this_property": ["r²SCAN single point, 2 runs (12 atoms): 5 s (72 k-points) and 10 s (320 k-points) on 4 vCPUs (Intel Xeon).", "r²SCAN single point with band energies (12 atoms, 72 k-points, bands at 157 k-points): 7 s on 16 vCPUs (Intel Xeon).", "r²SCAN single point with band energies (12 atoms, 72 k-points, bands at 5 k-points): 6 s on 4 vCPUs (Intel Xeon).", "r²SCAN+SOC single point with band energies (12 atoms, 72 k-points, with a search for the band edges over many further k-points): 3 s on 16 vCPUs (AMD EPYC).", "Together these used 4.1 vCPU-minutes."]}}